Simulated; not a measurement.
{"formula": "SrCu2", "space_group": "C2/m", "property": "Bader charges", "method": {"name": "r²SCAN, with Bader's analysis of the density", "program": "our DFT code", "known_error": "In our tests on over 100 crystals, our DFT code's and VASP's mean charges of an element differed by 0.01 e in the median, and by about 0.3 e at most, in perchlorates, where our DFT code's match a calculation with all the electrons."}, "notes": ["Sites are numbered by element in the order of the structure's list, and are given only where an element's atoms differ by 0.05 e or more.", "A Bader charge is not an oxidation state: in a salt it's usually smaller, and in an alloy it also counts how the atoms share the space.", "Our own script averages the atoms' charges, and gives any maximum of the density on a bond between two like atoms of a non-metal or metalloid to those atoms.", "Electrons between the atoms, as in an electride, count as an atom's unless the density has a maximum there."], "caution": "The crystal's structure or ground state is in some doubt; see the notes after the results.", "values": {"mean_charges_e": {"Sr": 1.29, "Cu": -0.64}, "charges_of_unlike_sites_e": {"Cu1": -0.61, "Cu2": -0.68}, "mean_basin_volumes_Å3": {"Sr": 20.8, "Cu": 21.9}}, "structure": {"cell": {"a": 11.063, "b": 4.111, "c": 7.238, "beta": 128.28}, "sites": [["Sr", "4i", 0.062, 0, 0.2929], ["Cu", "4i", 0.2732, 0, 0.9091], ["Cu", "4i", 0.3615, 0, 0.3141]], "relaxed_in": "r²SCAN", "starting_structure": "a calculated one from the Alexandria database"}, "ground_state": {"method": "r²SCAN", "program": "our DFT code", "energy_above_hull_meV_per_atom": 62, "magnetic_order": "none"}, "notes_on_the_results": {"notes": ["The remaining notes are on the crystal's structure and ground state.", "Another structure of this formula, one from Alexandria in space group P6/mmm, lies 27 meV per atom below the crystal."]}, "run_times": {"this_property": ["Our DFT code, r²SCAN single point with Bader charges (6 atoms, 672 k-points): 89 s on 4 vCPUs (Intel Xeon)."]}}